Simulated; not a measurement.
{"formula": "PbSn5Cl12", "space_group": "C2/m", "property": "relaxed structure and formation energy", "method": {"name": "r²SCAN+rVV10", "program": "dft", "known_error": "On layered crystals in our tests, it missed measured formation enthalpies by 0.08 eV per atom and volumes by 1.9% on average. Its competing phases and elements may have used any of our builds. Put on one zero, their energies agreed within 0.13 meV per atom in nine of ten, but about one magnetic run in fifty ended in another state."}, "notes": ["A learned potential took the relaxation's first steps, and DFT finished it. No distortion of lower symmetry was looked for, except any that an order of spins or orbitals brings, so the crystal may be unstable against one.", "The values with spin–orbit coupling rest on a further run, with no atom moved. All the others leave it out. In our tests on four compounds of Pb, formation energies lay 0.12 eV per atom below measured enthalpies on average without the coupling, and 0.03 below with it.", "The hull is built from a list of measured and predicted phases of these elements, in the same method. Most of those were relaxed by a learned potential and then loosely by DFT, which in a few left the potential's cell as it was.", "Without spin–orbit coupling, which lowers free atoms of Tl, Pb, Bi and Po, the cohesive energy is too high.", "A label such as Sn1 counts that element's sites, in the structure's order.", "The formation energy is relative to fcc Pb, grey Sn and Cl₂ molecules.", "Our list of phases has no other structure of this formula, so none was compared.", "Without spin–orbit coupling, the gap in r²SCAN+rVV10 of a halide of Tl or Pb is typically about 10% too narrow."], "caution": "Some of these results are doubtful; see the notes after them.", "structure": {"cell": {"a": 7.444, "b": 12.893, "c": 11.312, "beta": 102.68}, "sites": [["Pb", "2a", 0, 0, 0], ["Sn", "2d", 0, 0.5, 0.5], ["Sn", "4g", 0, 0.3333, 0], ["Sn", "4h", 0, 0.1667, 0.5], ["Cl", "4i", 0.1238, 0, 0.3687], ["Cl", "4i", 0.2939, 0, 0.8682], ["Cl", "8j", 0.1231, 0.3329, 0.3705], ["Cl", "8j", 0.2128, 0.1691, 0.1315]], "relaxed_in": "r²SCAN+rVV10", "before_relaxation": {"source": "a calculated one from the Alexandria database", "space_group": "C2/m", "cell": {"a": 7.455, "b": 12.988, "c": 12.881, "beta": 90.09}, "sites": [["Pb", "2a", 0, 0, 0], ["Sn", "2d", 0, 0.5, 0.5], ["Sn", "4g", 0, 0.3334, 0], ["Sn", "4h", 0, 0.1667, 0.5], ["Cl", "4i", 0.1656, 0, 0.3857], ["Cl", "4i", 0.3386, 0, 0.8841], ["Cl", "8j", 0.1658, 0.3333, 0.3859], ["Cl", "8j", 0.1686, 0.169, 0.1158]]}}, "values": {"formation_energy_eV_per_atom": -1.163, "energy_above_hull_meV_per_atom": 97, "cohesive_energy_eV_per_atom": 3.17, "band_gap_eV": 2.34, "density_g_per_cm3": 3.84, "volume_Å3_per_atom": 29.42, "magnetic_order": "none", "formation_energy_with_spin_orbit_eV_per_atom": -1.136, "band_gap_with_spin_orbit_eV": 2.27, "dimensions_of_bonding": 2, "is_polar": false, "nearest_neighbours_Å": {"Sn–Cl": 2.86, "Pb–Cl": 2.9}, "neighbours": {"Pb": "6 Cl (4 at 2.90 and 2 at 2.91 Å) [PbCl₆ octahedron, angles 83 to 97°]", "Sn1, Sn2 and Sn3": "6 Cl at 2.86 to 2.88 Å [SnCl₆ octahedron, angles 83 to 97°]", "Cl1 and Cl3": "3 Sn at 2.86 to 2.88 Å", "Cl2 and Cl4": "2 Sn at 2.86 Å and 1 Pb at 2.90 to 2.91 Å"}, "lowest_mixture_of_other_formulas": [{"formula": "SnCl2", "space_group": "Pnma", "share_of_atoms": 0.833, "formation_energy_eV_per_atom": -1.218, "structure_is_from": "the Materials Project"}, {"formula": "PbCl2", "space_group": "Pnma", "share_of_atoms": 0.167, "formation_energy_eV_per_atom": -1.464, "structure_is_from": "the Materials Project"}], "energy_above_that_mixture_meV_per_atom": 97}, "notes_on_the_results": {"notes": ["Through its 6 Cl, Pb shares edges with 6 Sn. Through their 6 Cl, Sn1 and Sn3 each share edges with 6 Sn. Through its 6 Cl, Sn2 shares edges with 3 Pb and 3 Sn.", "The strongest bonds, judged by their lengths, form layers, and the shortest contact between those is Cl–Cl at 3.61 Å.", "No moments survive from a start with parallel spins.", "Whether the band gap is direct is left open, since the calculated cell is nearly 3 copies of a smaller one, whose bands it folds together."]}, "run_times": {"relaxation_and_ground_state": ["The learned potential PET-MAD, first guess at the structure, which DFT may not use (18 atoms): 18 s on 4 vCPUs (Intel Xeon).", "r²SCAN+rVV10 single point (18 atoms, 18 k-points, spin-polarised): 10 s on 16 vCPUs (Intel Xeon).", "r²SCAN+rVV10 single point (18 atoms, 12 k-points): 12 s on 4 vCPUs (Intel Xeon).", "r²SCAN+rVV10 relaxation, 3 runs (18 atoms): from 6 s (18 k-points, 2 steps) to 21 s (18 k-points, 9 steps) on 16 vCPUs (Intel Xeon), summing to 44 s.", "r²SCAN+rVV10 single point with band energies, 2 runs (18 atoms, 18 k-points): 8 s (bands at 21 k-points) and 13 s (bands at 77 k-points) on 16 vCPUs (Intel Xeon).", "r²SCAN+rVV10+SOC single point with band energies (18 atoms, 12 k-points, bands at 13 k-points): 15 s on 16 vCPUs (Intel Xeon).", "Together these used 26 vCPU-minutes."]}}